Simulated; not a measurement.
{"formula": "Re4Si7", "space_group": "Cm", "property": "relaxed structure and ground state", "method": {"name": "vdW-DF-cx", "program": "VASP 6.6.1", "in_general": "The crystal is relaxed with density functional theory in VASP, a plane-wave PAW code, using vdW-DF-cx, a nonlocal van der Waals functional, with spin. DFT starts from a learned potential's guess (PET-MAD or PET-OMat) where that lies near the starting structure, and from the starting structure too where the guess goes far. A few collinear magnetic orders are tried wherever a moment survives, and the relaxation keeps the starting symmetry unless such an order lowers it. All this is at 0 K, for perfectly ordered crystals, without zero-point energy, spin–orbit coupling or a Hubbard U. VASP gives the energies, forces and stresses, and our own optimiser moves the atoms and the cell, with the stress corrected for the finite cutoff.", "caveats": ["The semiconductor called ReSi₂ lacks an eighth of that Si. This is Re₄Si₇, with those vacancies ordered."]}, "structure": {"cell": {"a": 23.154, "b": 3.143, "c": 8.307, "beta": 92.74}, "sites": [["Re", "2a", 0, 0, 0], ["Re", "2a", 0.1161, 0, 0.8597], ["Re", "2a", 0.2455, 0, 0.7409], ["Re", "2a", 0.3711, 0, 0.6073], ["Re", "2a", 0.4967, 0, 0.479], ["Re", "2a", 0.622, 0, 0.3694], ["Re", "2a", 0.7458, 0, 0.2574], ["Re", "2a", 0.8703, 0, 0.1143], ["Si", "2a", 0.038, 0, 0.2843], ["Si", "2a", 0.0776, 0, 0.5747], ["Si", "2a", 0.1742, 0, 0.1247], ["Si", "2a", 0.203, 0, 0.4508], ["Si", "2a", 0.3283, 0, 0.3125], ["Si", "2a", 0.3425, 0, 0.8919], ["Si", "2a", 0.4523, 0, 0.1843], ["Si", "2a", 0.5297, 0, 0.7791], ["Si", "2a", 0.5826, 0, 0.0738], ["Si", "2a", 0.6635, 0, 0.6775], ["Si", "2a", 0.7604, 0, 0.9714], ["Si", "2a", 0.7895, 0, 0.5468], ["Si", "2a", 0.9154, 0, 0.4151], ["Si", "2a", 0.9249, 0, 0.7907]], "relaxed_in": "vdW-DF-cx", "starting_structure": "a calculated one from the Materials Project", "before_relaxation": {"space_group": "Cm", "cell": {"a": 23.299, "b": 3.159, "c": 8.344, "beta": 92.85}, "sites": [["Re", "2a", 0, 0, 0], ["Re", "2a", 0.1162, 0, 0.8603], ["Re", "2a", 0.2461, 0, 0.7404], ["Re", "2a", 0.3714, 0, 0.6063], ["Re", "2a", 0.4967, 0, 0.479], ["Re", "2a", 0.6219, 0, 0.3702], ["Re", "2a", 0.746, 0, 0.2569], ["Re", "2a", 0.8705, 0, 0.114], ["Si", "2a", 0.0378, 0, 0.2848], ["Si", "2a", 0.0777, 0, 0.5751], ["Si", "2a", 0.1742, 0, 0.1253], ["Si", "2a", 0.2032, 0, 0.4507], ["Si", "2a", 0.3285, 0, 0.3119], ["Si", "2a", 0.3433, 0, 0.8905], ["Si", "2a", 0.4525, 0, 0.1844], ["Si", "2a", 0.5306, 0, 0.7798], ["Si", "2a", 0.5824, 0, 0.0745], ["Si", "2a", 0.6639, 0, 0.6784], ["Si", "2a", 0.7619, 0, 0.9712], ["Si", "2a", 0.7896, 0, 0.5455], ["Si", "2a", 0.9153, 0, 0.4139], ["Si", "2a", 0.9261, 0, 0.7871]]}}, "values": {"volume_Å3_per_atom": 13.72, "density_g_per_cm3": 10.36, "formation_energy_eV_per_atom": -0.435, "band_gap_eV": 0.0, "magnetic_order": "none"}, "notes_on_the_results": {"notes": ["Relaxed Re₄Si₇: space group Cm, 22 atoms in the primitive cell, 13.72 Å³ per atom, 10.36 g/cm³", "Neighbours: Re1, Re3, Re4 and Re7 have 8 Si at 2.40 to 2.60 Å and 4 Re at 2.98 to 3.20 Å. Re2 and Re5 have 8 Si at 2.47 to 2.61 Å and 4 Re at 2.98 to 3.20 Å. Re6 has 10 Si at 2.52 to 2.88 Å and 4 Re (1 at 3.06, 1 at 3.08 and 2 at 3.14 Å). Re8 has 9 Si at 2.49 to 3.02 Å and 4 Re (2 at 3.14, 1 at 3.17 and 1 at 3.19 Å). Si1, Si4 and Si9 have 5 Re at 2.48 to 2.58 Å and 5 Si at 2.54 to 2.76 Å. Si2 has 5 Re (1 at 2.49, 2 at 2.54 and 2 at 2.57 Å) and 5 Si (1 at 2.54, 2 at 2.60 and 2 at 2.64 Å). Si3 has 5 Re (2 at 2.50, 1 at 2.52 and 2 at 2.88 Å) and 5 Si (2 at 2.66, 1 at 2.76 and 2 at 2.88 Å). Si5, Si7, Si10, Si12 and Si13 have 5 Re at 2.47 to 2.69 Å and 4 Si at 2.63 to 2.69 Å. Si6 has 4 Re (3 at 2.49 and 1 at 2.52 Å) and 4 Si (2 at 2.58 and 2 at 2.64 Å). Si8 has 5 Re (2 at 2.54, 1 at 2.57 and 2 at 2.61 Å) and 5 Si (2 at 2.60, 1 at 2.68 and 2 at 2.90 Å). Si11 has 4 Re (1 at 2.42, 2 at 2.49 and 1 at 2.76 Å) and 4 Si (2 at 2.58 and 2 at 2.88 Å). Si14 has 4 Re (1 at 2.40, 2 at 2.48 and 1 at 3.02 Å) and 4 Si (2 at 2.64 and 2 at 2.90 Å).", "Formation energy: −0.435 eV per atom, from hcp Re (space group P6_3/mmc) and Si (space group Fd-3m).", "Magnetism: no moments. No lower state came from starting with parallel spins.", "Band gap (vdW-DF-cx): none, as the valence and conduction bands overlap, by at least 0.16 eV. The density of states at the Fermi level, averaged over about 0.1 eV, is 0.05 per eV per atom."]}, "run_times": {"this_calculation": ["The learned potential PET-MAD, first guess at the structure, which DFT may not use (22 atoms): 14 s on 4 vCPUs (AMD EPYC).", "VASP, vdW-DF-cx single point, 4 runs (22 atoms): from 43 s (80 k-points, light settings) to 2.5 min (225 k-points) on 32 vCPUs, summing to 6.2 min.", "The learned potential PET-OMat, finite-difference Hessian to precondition DFT's relaxation (22 atoms): 12 s on 4 vCPUs (AMD EPYC).", "VASP, vdW-DF-cx relaxation (22 atoms, 60 k-points, 4 steps): 4.3 min on 32 vCPUs (Intel Xeon).", "VASP, vdW-DF-cx single point with band energies (22 atoms, 225 k-points, bands at 597 k-points): 15 min on 32 vCPUs (Intel Xeon).", "Together these used 14 vCPU-hours."]}}